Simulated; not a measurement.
{"material": "amorphous SiO₂/largely crystalline HfO₂ with an oxide layer of 75% Al and 25% Ge", "family": "dipole layers between amorphous silica and largely crystalline hafnia", "design": {"dopant": "Ge", "codopant": "Al", "share": 75}, "added_cations_1e14_per_cm2": {"Al": 5.44, "Ge": 1.81}, "method": "Learned potentials made this structure. NEP89 quenched the two films, and PET-MAD relaxed them, and then, with every mass set to 25 u, melted the middle of the stack at 5000 K, held it at 3200 K for 4.5 ps, cooled it to 1400 K in 9 ps and then to 100 K, and relaxed it. r²SCAN at 500 eV (PAW, Γ point, dipole correction) then relaxed it for up to 12 steps, towards 0.12 eV/Å. Atoms tagged 0 stayed where the potentials put them, and those tagged 2 moved as one body. The undoped stacks' and crystalline oxides' values were calculated beforehand in the DFT code, with the same PAW files. A threshold shift is the vacuum step of a blank, which is the same stack with a layer of HfO₂, less this stack's.", "check_against_measurements": "This method missed its check: for six elements, differences between mean shifts were 0.32 V off, where 0.25 was allowed and predicting no change gives 0.44. That supports a large change's direction, and not its size. The other quantities are unchecked. Measured with Al alone, in other stacks: +40 mV for each 10¹⁴/cm² (Suarez-Segovia et al., IEEE Electron Device Letters), and +0.12 V for 0.56 nm of its oxide (Zheng et al., IEEE Transactions on Electron Devices, 2022). No measured shift was compared for Ge.", "limits": "There is no silicon channel, gate metal or fixed charge, and the layer was put at the interface by hand. The potentials have no explicit long-range electrostatics. PET-MAD's energies favour large dipoles more than r²SCAN's do, so it probably exaggerates differences between layers. The slab's free faces can set its gap. The melt's height is fixed by an assumed volume for each oxide, which the added thickness mostly repeats.", "note": "This is one small glass. Its step scatters from glass to glass by 0.6 to 1.2 V, depending on the layer, so only the mean of many is a prediction. A state's shares are as the DFT code divides it among the atoms, and another division would give other shares.", "zero_of_the_shifts": "The blank only adds HfO₂ to HfO₂, which should shift nothing, yet its vacuum step lies 0.26 ± 0.05 V from that of the stack with no layer, for an unknown cause. So the zero of these shifts is unsure by about that much, and those from the blank were mostly more negative than the measured ones.", "threshold_shift_of_all_cells_V": {"mean": 0.224, "standard_error": 0.083, "cells": 125, "mean_from_the_stack_with_no_layer": 0.476}, "r2SCAN": {"vacuum_step_hafnia_less_silica_eV": -0.599, "slab_gap_eV": 3.574, "highest_filled_state_shares": {"Si": 0.0, "O": 0.94, "Hf": 0.05, "Al": 0.01, "Ge": 0.0}, "lowest_empty_state_shares": {"Si": 0.3, "O": 0.59, "Hf": 0.01, "Al": 0.05, "Ge": 0.05}, "threshold_shift_V": -1.802, "largest_force_left_eV_per_angstrom": 0.085, "dopants": {"Al": {"effective_coordination_number": 4.26, "oxygen_bond_angstrom": 1.811, "share_of_its_oxygens_on_Si": 0.33, "share_of_its_oxygens_on_Hf": 0.57}, "Ge": {"effective_coordination_number": 3.9, "oxygen_bond_angstrom": 1.749, "share_of_its_oxygens_on_Si": 0.38, "share_of_its_oxygens_on_Hf": 0.25}}, "Si_O_Si_bridges": 42, "oxygens_on_one_Si": 11, "O_O_bonds": 0}, "structure_from_the_learned_potentials": {"cell_angstrom": [10.5, 10.5, 29.0], "elements": "Si O O O O O Si Si Si O O Si O O O O Si O Si O O Si Si O O O Si O O Si O O Si Si O Si O Si O O Si Si Si O O O O O Si O O O O O O O O O Si O O O Si O Si O Si O O O Si O Hf Hf Hf O O O O O O O O O O O O Hf Hf Hf O O Hf Hf Hf O Hf Hf O Hf Hf O O O O O Hf O O O Hf Hf O Hf O O O Hf O Hf O O O O O O O O Hf O O O O O O Hf Hf Hf O Hf O O O O O O O Al O O O Al Al O O Al O O Al Al Ge O O O Ge", "tags": "111000101110100101011000000101000111100011001001010100101011011010010101222211222112211111121122212121211122111121112212211112222212212122211122111111111111111111111", "positions_angstrom": [[1.625, 4.268, 11.132], [8.844, 5.29, 10.099], [4.316, 10.293, 10.077], [1.648, 9.165, 5.81], [3.771, 7.743, 5.432], [7.476, 1.032, 6.073], [4.486, 2.938, 13.143], [8.667, 5.42, 8.486], [7.625, 3.509, 13.492], [0.97, 0.736, 12.692], [6.607, 3.968, 10.512], [5.131, 8.196, 6.219], [0.393, 8.709, 12.239], [7.151, 5.95, 8.366], [3.136, 3.356, 7.375], [6.447, 8.313, 13.056], [9.757, 3.975, 6.464], [0.684, 3.223, 11.77], [4.71, 3.02, 7.347], [4.357, 2.943, 11.474], [1.887, 4.327, 9.578], [0.182, 9.459, 6.426], [2.316, 7.725, 6.128], [6.136, 0.165, 8.095], [9.752, 8.157, 6.088], [8.655, 4.036, 7.652], [6.038, 0.501, 6.535], [1.957, 9.796, 10.547], [9.465, 2.635, 5.658], [2.55, 5.37, 13.606], [4.958, 1.707, 6.409], [1.26, 6.576, 5.709], [10.224, 6.617, 6.274], [3.415, 9.19, 10.831], [7.235, 9.558, 15.775], [5.602, 2.732, 10.404], [7.904, 4.785, 12.52], [5.891, 5.716, 7.377], [1.317, 1.88, 8.677], [0.708, 3.971, 7.181], [5.888, 10.452, 9.702], [7.482, 5.209, 11.028], [0.189, 0.71, 8.836], [9.818, 6.382, 7.845], [9.078, 9.628, 13.733], [0.458, 9.828, 8.002], [9.933, 0.17, 5.71], [6.35, 1.293, 10.529], [9.016, 1.282, 6.426], [2.012, 5.336, 16.828], [6.062, 6.858, 6.203], [10.266, 0.382, 10.385], [9.345, 1.273, 8.047], [4.539, 5.926, 8.269], [3.608, 7.734, 10.104], [2.402, 7.455, 7.738], [1.228, 4.762, 14.238], [9.585, 5.311, 5.535], [0.708, 10.122, 11.494], [3.841, 4.353, 13.694], [4.741, 8.423, 7.79], [6.528, 9.131, 10.376], [9.434, 8.284, 12.877], [5.104, 2.772, 8.892], [6.963, 8.091, 11.552], [5.697, 9.625, 5.712], [1.774, 3.389, 8.246], [2.295, 5.432, 11.936], [5.662, 4.224, 6.777], [6.613, 6.568, 11.06], [3.788, 7.325, 8.545], [8.576, 8.201, 11.517], [4.496, 4.596, 23.128], [7.996, 9.849, 23.146], [6.246, 1.932, 22.032], [7.996, 0.817, 21.754], [4.308, 10.296, 17.969], [9.575, 2.848, 16.465], [6.248, 8.554, 23.516], [4.497, 3.343, 21.543], [8.0, 8.598, 21.561], [10.04, 8.281, 16.07], [6.904, 6.832, 15.654], [6.244, 5.743, 23.561], [6.243, 0.498, 23.568], [6.122, 2.28, 16.398], [5.907, 2.185, 19.744], [0.981, 3.625, 19.503], [4.552, 8.884, 19.402], [6.337, 6.502, 17.864], [6.276, 7.383, 19.804], [4.496, 0.816, 21.746], [1.106, 9.037, 19.525], [0.711, 4.013, 16.065], [4.495, 9.85, 23.143], [0.996, 0.817, 21.747], [0.996, 4.598, 23.134], [5.901, 1.112, 18.014], [4.498, 8.596, 21.56], [4.33, 3.451, 19.408], [7.994, 4.596, 23.132], [2.093, 9.744, 14.916], [2.746, 0.5, 23.564], [8.847, 2.475, 13.329], [1.447, 0.069, 17.829], [2.738, 7.503, 19.871], [2.748, 7.186, 22.041], [9.742, 3.304, 23.507], [7.992, 1.544, 17.964], [9.689, 5.552, 16.14], [3.023, 6.202, 18.257], [10.005, 1.357, 17.937], [9.749, 8.556, 23.517], [10.007, 6.769, 17.761], [10.071, 2.163, 19.809], [10.092, 0.193, 16.139], [7.996, 6.072, 21.748], [9.745, 1.935, 22.036], [2.65, 2.157, 19.927], [9.747, 7.187, 22.042], [2.748, 5.745, 23.561], [8.135, 7.592, 17.942], [6.441, 9.909, 19.239], [4.509, 7.58, 17.822], [0.004, 5.136, 18.712], [2.747, 3.304, 23.499], [0.991, 3.344, 21.55], [9.747, 0.499, 23.568], [2.746, 1.933, 22.03], [7.995, 3.344, 21.546], [4.645, 8.699, 15.122], [9.746, 5.744, 23.562], [0.998, 6.069, 21.747], [4.022, 2.191, 17.916], [0.996, 8.595, 21.56], [8.11, 8.844, 19.518], [0.996, 9.851, 23.142], [6.247, 7.187, 22.04], [6.245, 3.302, 23.501], [7.689, 3.306, 16.816], [2.696, 4.759, 19.64], [9.726, 9.992, 19.051], [4.497, 6.069, 21.743], [2.746, 8.557, 23.514], [2.817, 10.037, 19.884], [1.048, 2.25, 14.668], [7.412, 4.876, 17.935], [0.959, 9.417, 16.473], [3.662, 1.673, 13.708], [1.18, 2.723, 17.702], [3.546, 9.111, 12.454], [8.394, 6.022, 14.996], [2.927, 0.871, 18.578], [7.726, 4.31, 14.918], [6.116, 2.903, 13.354], [0.061, 2.298, 13.172], [9.192, 6.976, 13.763], [1.282, 7.964, 17.743], [2.134, 0.958, 14.14], [6.313, 8.341, 14.821], [8.924, 9.557, 15.473], [9.906, 7.569, 19.845], [4.797, 5.107, 18.268], [2.783, 6.894, 14.078], [3.304, 8.554, 14.11]]}, "structure_after_r2SCAN": {"cell_angstrom": [10.5, 10.5, 29.0], "elements": "Si O O O O O Si Si Si O O Si O O O O Si O Si O O Si Si O O O Si O O Si O O Si Si O Si O Si O O Si Si Si O O O O O Si O O O O O O O O O Si O O O Si O Si O Si O O O Si O Hf Hf Hf O O O O O O O O O O O O Hf Hf Hf O O Hf Hf Hf O Hf Hf O Hf Hf O O O O O Hf O O O Hf Hf O Hf O O O Hf O Hf O O O O O O O O Hf O O O O O O Hf Hf Hf O Hf O O O O O O O Al O O O Al Al O O Al O O Al Al Ge O O O Ge", "tags": "111000101110100101011000000101000111100011001001010100101011011010010101222211222112211111121122212121211122111121112212211112222212212122211122111111111111111111111", "positions_angstrom": [[1.798, 4.314, 11.12], [8.956, 5.302, 10.064], [4.536, 10.322, 10.094], [1.648, 9.165, 5.81], [3.771, 7.743, 5.432], [7.476, 1.032, 6.073], [4.84, 2.919, 13.136], [8.667, 5.42, 8.486], [7.951, 3.49, 13.508], [1.246, 0.754, 12.65], [6.729, 4.014, 10.421], [5.131, 8.196, 6.219], [0.697, 8.708, 12.104], [7.151, 5.95, 8.366], [3.136, 3.356, 7.375], [6.789, 8.419, 13.001], [9.757, 3.975, 6.464], [0.861, 3.294, 11.789], [4.71, 3.02, 7.347], [4.628, 2.872, 11.491], [1.914, 4.352, 9.548], [0.182, 9.459, 6.426], [2.316, 7.725, 6.128], [6.136, 0.165, 8.095], [9.752, 8.157, 6.088], [8.655, 4.036, 7.652], [6.038, 0.501, 6.535], [2.164, 9.935, 10.456], [9.465, 2.635, 5.658], [2.993, 5.417, 13.484], [4.958, 1.707, 6.409], [1.26, 6.576, 5.709], [10.224, 6.617, 6.274], [3.578, 9.249, 10.784], [7.702, 9.646, 15.72], [5.778, 2.733, 10.342], [8.168, 4.696, 12.444], [5.891, 5.716, 7.377], [1.317, 1.88, 8.677], [0.708, 3.971, 7.181], [6.085, 10.46, 9.699], [7.635, 5.191, 11.028], [0.189, 0.71, 8.836], [9.818, 6.382, 7.845], [9.402, 9.605, 13.616], [0.458, 9.828, 8.002], [9.933, 0.17, 5.71], [6.602, 1.332, 10.424], [9.016, 1.282, 6.426], [2.578, 5.533, 16.634], [6.062, 6.858, 6.203], [10.373, 0.384, 10.404], [9.345, 1.273, 8.047], [4.539, 5.926, 8.269], [3.666, 7.768, 10.095], [2.402, 7.455, 7.738], [1.647, 4.885, 14.12], [9.585, 5.311, 5.535], [0.927, 10.171, 11.439], [4.24, 4.37, 13.635], [4.741, 8.423, 7.79], [6.768, 9.132, 10.31], [9.752, 8.271, 12.741], [5.104, 2.772, 8.892], [7.244, 8.118, 11.498], [5.697, 9.625, 5.712], [1.774, 3.389, 8.246], [2.673, 5.405, 11.821], [5.662, 4.224, 6.777], [6.821, 6.581, 11.118], [3.788, 7.325, 8.545], [8.856, 8.201, 11.398], [5.158, 4.769, 22.921], [8.658, 10.021, 22.94], [6.908, 2.104, 21.825], [8.658, 0.989, 21.547], [4.915, 10.423, 17.753], [10.158, 2.974, 16.362], [6.909, 8.727, 23.309], [5.159, 3.516, 21.336], [8.661, 8.77, 21.354], [10.56, 8.349, 15.887], [7.392, 6.939, 15.546], [6.906, 5.916, 23.354], [6.904, 0.67, 23.361], [6.778, 2.396, 16.22], [6.555, 2.348, 19.506], [1.638, 3.752, 19.305], [5.173, 9.039, 19.205], [6.948, 6.63, 17.725], [6.914, 7.54, 19.629], [5.158, 0.988, 21.539], [1.747, 9.184, 19.332], [1.251, 4.172, 15.971], [5.157, 10.023, 22.936], [1.657, 0.99, 21.54], [1.658, 4.77, 22.927], [6.515, 1.219, 17.806], [5.16, 8.768, 21.353], [4.968, 3.586, 19.196], [8.656, 4.768, 22.925], [2.513, 9.785, 14.796], [3.408, 0.673, 23.357], [9.15, 2.427, 13.379], [2.033, 0.2, 17.609], [3.373, 7.661, 19.654], [3.409, 7.358, 21.834], [10.404, 3.477, 23.3], [8.607, 1.627, 17.826], [10.171, 5.648, 16.009], [3.651, 6.344, 18.056], [10.624, 1.474, 17.775], [10.411, 8.729, 23.31], [10.599, 6.89, 17.604], [10.718, 2.296, 19.618], [10.573, 0.262, 15.975], [8.658, 6.244, 21.541], [10.407, 2.107, 21.829], [3.298, 2.304, 19.717], [10.409, 7.36, 21.835], [3.41, 5.917, 23.354], [8.745, 7.737, 17.76], [7.057, 10.044, 19.049], [5.146, 7.722, 17.646], [0.61, 5.196, 18.455], [3.409, 3.477, 23.292], [1.653, 3.516, 21.343], [10.409, 0.672, 23.361], [3.408, 2.106, 21.823], [8.657, 3.517, 21.34], [5.065, 8.78, 15.042], [10.408, 5.917, 23.355], [1.659, 6.241, 21.54], [4.648, 2.333, 17.704], [1.658, 8.767, 21.353], [8.727, 8.992, 19.324], [1.658, 10.024, 22.936], [6.908, 7.359, 21.833], [6.906, 3.475, 23.294], [8.299, 3.432, 16.774], [3.326, 4.909, 19.425], [10.357, 10.114, 18.875], [5.159, 6.242, 21.536], [3.408, 8.729, 23.307], [3.437, 10.201, 19.666], [1.474, 2.335, 14.557], [8.025, 5.02, 17.875], [1.454, 9.505, 16.324], [4.049, 1.652, 13.725], [1.827, 2.826, 17.51], [3.786, 9.226, 12.386], [8.848, 6.071, 14.904], [3.54, 1.021, 18.34], [8.165, 4.384, 14.864], [6.454, 2.887, 13.36], [0.356, 2.302, 13.183], [9.576, 6.934, 13.583], [1.86, 8.104, 17.54], [2.489, 0.992, 14.049], [6.744, 8.451, 14.763], [9.391, 9.608, 15.366], [10.547, 7.689, 19.639], [5.404, 5.238, 18.049], [3.317, 6.938, 13.89], [3.736, 8.619, 14.02]]}, "run_times": ["melt and quench of 2 cells with the learned potential PET-MAD, 64 runs (165 atoms): 2,256 to 6,742 s each on 4 vCPUs (AMD EPYC, Intel Xeon).", "r²SCAN relaxation, 128 runs (165 atoms): 96 to 715 s each on 16 vCPUs (AMD EPYC, Intel Xeon).", "HSE06 single point, 4 runs (165 atoms): 383 to 537 s each on 16 vCPUs (AMD EPYC)."]}